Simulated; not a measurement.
{"formula": "V6MnAl", "space_group": "Amm2", "property": "magnetic ground state among collinear orders", "method": {"name": "r²SCAN", "program": "dft", "known_error": "On metals of V to Ni other than oxides and halides in our tests, it told rightly whether a magnet has a net moment or is an antiferromagnet in 82 of 96, made strong magnets' net moments 14% too large on average, and gave moments to 13 of 22 that have no magnetic order. Its competing phases and elements may have used any of our builds. Put on one zero, their energies agreed within 0.13 meV per atom in nine of ten, but about one magnetic run in fifty ended in another state."}, "notes": ["The moments are spins alone, and a site's is that within a sphere whose radius is about 0.4 of its atom's shortest bond.", "A label such as V1 counts that element's sites, in the structure's order.", "Moments that are too large can reverse the polarisation's sign, as they do in iron.", "In our tests r²SCAN made most magnetic metals' net moments too large, a few by over half. A weak moment can be several times too large, and even a large one may not be real."], "caution": "Some of these results are doubtful; see the notes after them.", "structure": {"cell": {"a": 4.155, "b": 5.974, "c": 8.516}, "sites": [["V", "2a", 0, 0, 0], ["V", "2b", 0.5, 0, 0.259], ["V", "4d", 0, 0.2322, 0.2576], ["V", "4e", 0.5, 0.247, 0.5084], ["Mn", "2a", 0, 0, 0.5172], ["Al", "2b", 0.5, 0, 0.7609]], "relaxed_in": "r²SCAN", "starting_structure": "a calculated one from the Alexandria database"}, "values": {"magnetic_order": "ferrimagnetic", "kind_of_order_is_decided_in_this_method": true, "net_moment_μB_per_formula_unit": 0.21, "magnetisation_T": 0.023, "site_moments_μB": {"V1": 0.72, "V2": 0.39, "V3": -0.44, "V4": -0.78, "Mn": 1.82}, "spin_polarisation_at_fermi_level_percent": -8, "list_of_orders": [{"order": "the ground state's order (spins opposed in all of the Mn–V4 pairs at 2.55 Å and all of the V1–V3 pairs at 2.60 Å)", "energy_meV_per_magnetic_atom": 0}, {"order": "spins opposed in all of the Mn–V4 pairs at 2.55 Å (0.7 μB on only 3/5 of the V)", "energy_meV_per_magnetic_atom": 6.2}, {"order": "spins opposed in all of the V1–V3 pairs at 2.60 Å (0.2 to 0.6 μB on only 3/5 of the V and 1.3 μB on Mn)", "energy_meV_per_magnetic_atom": 11.5}]}, "ground_state": {"method": "r²SCAN", "program": "dft", "energy_above_hull_meV_per_atom": 95}, "notes_on_the_results": {"notes": ["By their coarse meshes of k-points, the list's energies can be several meV off.", "The polarisation is averaged over about 0.1 eV, and is negative since it favours the minority spin.", "Spins are opposed in all of the Mn–V4 pairs at 2.55 Å and in all of the V1–V4 pairs at 2.57 Å.", "This is the lowest state found from 59 collinear starts. The list's distances and energies, per magnetic atom, are from rougher runs with fewer k-points, on the structure relaxed from parallel spins. Some spins of a parallel start turned over by themselves, so there is no relaxed parallel state to compare with. The list leaves out the state without moments, which lies at +15.0. The atoms that count as magnetic here are half of the V and all of the Mn."]}}